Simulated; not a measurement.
{"material": "amorphous Si₆₀La₃₀P₁₀ oxide", "family": "silicate glasses and oxynitrides", "design": {"base": "Si", "second": "P", "second_percent": 10, "third": "La", "third_percent": 30, "fourth": null, "fourth_percent": 0, "nitrogen": 0}, "nominal_atomic_percent": {"La": 10.34, "O": 65.52, "P": 3.45, "Si": 20.69}, "method": "One cell of this glass, which learned potentials quenched from the melt and DFT then relaxed. One cell's values scatter about the glass's. Springs kept the hot anions from pairing. So fast a quench leaves more disorder than a real glass has, and the composition may really crystallise or unmix. VASP then calculated the cells in r²SCAN+rVV10 at one k-point, without spin. A cell counts as relaxed if no force is over 0.15 eV/Å. A learned potential proposes how the ions follow a strain or a field, and directions in which it slides are pinned. That can leave one cell's modulus a fifth too high. The moduli are Voigt's averages, an upper bound. Neighbours are counted within 1.32 times the cation's usual distance to its three nearest anions, and their means are over the cations. The mean bond length averages each kind of bond's median. The formation energy is from the elements' crystals and molecules, whose runs had their own cutoff and k-meshes, with no correction. The electrons' responses are plain r²SCAN's. The spectrum is of independent electrons on a finer mesh, with the empty bands raised by HSE06's shift. Tauc's line is fitted where α is 30,000 to 200,000 per cm, and no gap is given where it ends well below the cells' lowest transitions. The index is at 633 nm, from ε∞ in a finite field, with that spectrum's dispersion.", "check_against_measurements": {"summary": "Against measurements on dense films and bulk glasses of oxides and oxynitrides, this method's mean error, and its root-mean-square error in a change, were: density 1% low and 5% (45 cases); Young's modulus 18% low and 21% (29 cases); index 1% high and 3% (34 cases); dielectric constant κ 3% low and 37% (76 cases); Tauc gap 13% low and 23% (31 cases, and 1 with no value). Over amorphous materials of all sorts, they were 1% high and 2% for 50 bond lengths, and 1% high and 13% for 53 coordination numbers. No formation energy or thermal conductivity was compared.", "properties": {"density": {"bar": "met", "least_change_taken_as_resolved": "12%"}, "Young's modulus": {"bar": "missed, with an error in a change of 21% (23% among films), against a bar of 11% and 64% for predicting no change", "least_change_taken_as_resolved": "26%"}, "refractive index": {"bar": "missed, with an error in a change of 4.1% among films, against a bar of 3.5% and 19% for predicting no change", "least_change_taken_as_resolved": "7%"}, "dielectric constant κ": {"bar": "missed, with an error in a change of 37% (45% among films), against a bar of 15% and 90% for predicting no change", "least_change_taken_as_resolved": "57%"}, "Tauc gap": {"bar": "missed, with an error in a change of 23%, against a bar of 9% and 39% for predicting no change", "least_change_taken_as_resolved": "26%"}, "mean bond length": {"bar": "missed, with an error in a change of 2.7% among films, against a bar of 2% and 22% for predicting no change", "least_change_taken_as_resolved": "4%"}, "mean coordination number": {"bar": "missed, with an error in a change of 13% (15% among films), against a bar of 10% and 69% for predicting no change", "least_change_taken_as_resolved": "17%"}}}, "known_limit": "In the comparison with measurements, five of nine films with much La or Zr had a calculated κ of 1.6 to 1.8 times the measured one, though two of LaLuO₃ had a third too little. So a rise in κ that comes from adding either may not be real.", "atoms_in_the_cell": {"La": 10, "O": 67, "P": 4, "Si": 21}, "density_g_per_cm3": 3.53, "youngs_modulus_gpa": 64.026, "mean_coordination": 4.914, "mean_bond_length_angstrom": 1.985, "formation_energy_ev_per_atom": -3.136, "static_dielectric_constant": 8.414, "refractive_index": 1.644, "tauc_gap_ev": 6.465, "bulk_modulus_gpa": 47.896, "shear_modulus_gpa": 25.065, "electronic_dielectric_constant": 2.665, "hse06_gap_between_levels_at_gamma_ev": 6.234, "failures": [], "structure_from_the_learned_potential": {"cubic_cell_side_angstrom": 11.42, "positions_angstrom": {"La": [[5.621, 5.437, 5.5], [1.049, 10.351, 11.131], [10.606, 0.729, 8.37], [10.752, 11.158, 3.07], [0.306, 4.12, 2.845], [5.683, 10.985, 2.982], [2.634, 3.237, 7.113], [7.438, 4.988, 11.376], [4.724, 5.829, 9.043], [8.121, 2.266, 5.048]], "O": [[0.072, 0.993, 10.677], [6.952, 9.314, 6.15], [8.385, 1.188, 2.724], [9.821, 10.546, 1.032], [4.209, 3.525, 2.379], [10.034, 2.99, 6.559], [5.04, 5.146, 0.635], [9.378, 3.465, 2.664], [8.784, 11.368, 6.991], [2.539, 9.262, 7.318], [0.753, 1.518, 6.768], [0.16, 6.037, 3.962], [6.557, 6.912, 10.197], [2.939, 9.533, 9.817], [10.474, 1.418, 4.642], [8.553, 7.488, 3.971], [0.813, 3.413, 4.964], [5.638, 9.344, 10.863], [7.146, 11.124, 0.555], [4.318, 4.839, 7.108], [0.246, 1.686, 1.86], [2.28, 6.763, 8.284], [10.963, 3.362, 8.92], [2.88, 5.512, 1.816], [6.904, 8.993, 8.65], [4.972, 5.815, 3.153], [8.389, 2.643, 8.292], [11.082, 8.082, 10.84], [3.844, 3.568, 4.868], [7.782, 9.181, 2.12], [1.383, 10.149, 2.156], [9.145, 4.564, 9.639], [7.279, 3.009, 1.303], [11.057, 8.615, 4.259], [9.4, 2.035, 0.539], [7.048, 0.212, 4.997], [2.021, 7.934, 3.568], [9.992, 5.615, 0.162], [0.29, 8.338, 8.256], [8.217, 8.924, 10.966], [2.561, 4.42, 9.188], [0.731, 6.545, 1.204], [11.401, 3.576, 0.05], [9.873, 7.715, 1.739], [4.437, 1.407, 3.672], [1.264, 7.374, 5.974], [5.992, 1.657, 7.779], [6.145, 3.269, 4.002], [5.105, 7.503, 7.17], [6.944, 3.778, 6.561], [9.359, 7.513, 8.845], [1.57, 11.176, 8.688], [3.592, 1.993, 8.691], [2.831, 8.243, 1.193], [9.056, 9.944, 4.827], [2.592, 6.471, 10.761], [4.1, 10.986, 8.029], [3.9, 9.694, 3.26], [7.516, 6.473, 1.711], [4.57, 11.232, 0.988], [6.281, 4.032, 9.211], [5.523, 0.492, 10.014], [9.539, 5.269, 7.293], [10.406, 10.106, 9.515], [7.475, 6.874, 7.099], [0.24, 5.698, 9.733], [9.754, 7.727, 6.297]], "P": [[4.412, 5.06, 1.992], [2.783, 10.279, 8.503], [8.563, 2.428, 1.832], [4.677, 2.878, 3.802]], "Si": [[1.81, 5.761, 9.497], [11.297, 2.333, 5.696], [7.924, 10.613, 5.887], [5.624, 10.924, 11.278], [0.781, 7.415, 4.425], [10.709, 6.986, 0.587], [9.554, 8.396, 4.859], [4.793, 0.98, 8.665], [9.062, 6.784, 7.419], [9.593, 3.797, 8.07], [10.518, 8.533, 9.333], [8.344, 7.627, 2.347], [11.056, 2.003, 0.408], [2.582, 9.124, 2.606], [6.834, 8.483, 10.191], [6.809, 3.072, 8.028], [1.588, 7.937, 7.421], [8.336, 10.014, 0.767], [10.657, 4.516, 10.297], [6.508, 8.237, 7.282], [2.309, 6.757, 0.901]]}}, "structure_relaxed_by_dft": {"cubic_cell_side_angstrom": 11.43, "positions_angstrom": {"La": [[5.598, 5.45, 5.512], [1.056, 10.386, 11.137], [10.59, 0.737, 8.38], [10.762, 11.161, 3.08], [0.286, 4.133, 2.853], [5.683, 10.964, 2.979], [2.64, 3.218, 7.12], [7.444, 4.993, 11.398], [4.72, 5.812, 9.08], [8.118, 2.252, 5.077]], "O": [[0.053, 1.005, 10.684], [6.962, 9.312, 6.165], [8.381, 1.186, 2.731], [9.844, 10.565, 1.035], [4.248, 3.537, 2.377], [10.043, 3.002, 6.563], [5.043, 5.169, 0.63], [9.373, 3.459, 2.684], [8.773, 11.4, 6.982], [2.552, 9.271, 7.334], [0.739, 1.519, 6.781], [0.141, 6.042, 3.979], [6.56, 6.919, 10.208], [2.935, 9.554, 9.832], [10.472, 1.416, 4.652], [8.567, 7.495, 3.976], [0.814, 3.408, 4.965], [5.655, 9.361, 10.886], [7.17, 11.142, 0.55], [4.329, 4.812, 7.137], [0.237, 1.686, 1.864], [2.281, 6.765, 8.285], [10.97, 3.376, 8.927], [2.889, 5.507, 1.819], [6.915, 8.999, 8.664], [4.982, 5.822, 3.15], [8.396, 2.635, 8.285], [11.104, 8.092, 10.852], [3.856, 3.574, 4.857], [7.811, 9.204, 2.126], [1.383, 10.142, 2.135], [9.136, 4.558, 9.643], [7.28, 3.015, 1.314], [11.069, 8.629, 4.263], [9.396, 2.044, 0.555], [7.044, 0.203, 4.987], [2.016, 7.917, 3.545], [9.988, 5.636, 0.142], [0.294, 8.343, 8.261], [8.234, 8.93, 10.981], [2.536, 4.41, 9.174], [0.729, 6.529, 1.206], [11.389, 3.59, 0.055], [9.894, 7.724, 1.746], [4.495, 1.425, 3.666], [1.28, 7.397, 5.967], [5.989, 1.672, 7.776], [6.169, 3.305, 4.021], [5.109, 7.497, 7.193], [6.96, 3.811, 6.579], [9.373, 7.523, 8.863], [1.571, 11.187, 8.68], [3.586, 1.98, 8.713], [2.834, 8.23, 1.176], [9.065, 9.953, 4.836], [2.587, 6.442, 10.762], [4.106, 10.992, 8.047], [3.898, 9.677, 3.253], [7.528, 6.494, 1.703], [4.592, 11.262, 0.987], [6.288, 4.027, 9.234], [5.548, 0.493, 10.013], [9.564, 5.282, 7.305], [10.417, 10.119, 9.515], [7.485, 6.875, 7.113], [0.227, 5.712, 9.728], [9.763, 7.747, 6.312]], "P": [[4.422, 5.071, 1.988], [2.785, 10.293, 8.512], [8.557, 2.429, 1.846], [4.71, 2.896, 3.8]], "Si": [[1.796, 5.757, 9.489], [11.301, 2.335, 5.701], [7.922, 10.617, 5.885], [5.647, 10.947, 11.286], [0.779, 7.42, 4.421], [10.722, 6.995, 0.587], [9.567, 8.404, 4.867], [4.8, 0.981, 8.674], [9.075, 6.795, 7.434], [9.595, 3.804, 8.073], [10.536, 8.541, 9.345], [8.363, 7.642, 2.351], [11.053, 2.013, 0.413], [2.581, 9.111, 2.586], [6.845, 8.494, 10.208], [6.816, 3.08, 8.037], [1.594, 7.947, 7.424], [8.357, 10.03, 0.766], [10.657, 4.526, 10.297], [6.514, 8.235, 7.3], [2.306, 6.741, 0.892]]}}, "run_times": ["melt and quench on the learned potential PET-MAD-S 1.6 (with VASP's single points, to correct its pressure), 6 runs (101 to 102 atoms): 3,888 to 6,560 s each on 4 vCPUs (AMD EPYC, Intel Xeon).", "r²SCAN+rVV10 relaxation in VASP, 6 runs (101 to 102 atoms): 327 to 7,518 s each on 16 vCPUs (AMD EPYC, Intel Xeon).", "r²SCAN response to a field in VASP, 4 runs (101 to 102 atoms): 1,160 to 4,040 s each on 16 vCPUs (AMD EPYC, Intel Xeon).", "r²SCAN response to a field in VASP (again, by damped steps, as the Born charges had missed their sum rule), 2 runs (101 to 102 atoms): 2,449 to 3,713 s each on 16 vCPUs (AMD EPYC).", "r²SCAN+rVV10 force constants in VASP, 4 runs (101 to 102 atoms): 761 to 1,357 s each on 16 vCPUs (AMD EPYC).", "r²SCAN+rVV10 elastic constants in VASP, 6 runs (101 to 102 atoms): 1,051 to 1,710 s each on 16 vCPUs (AMD EPYC, Intel Xeon).", "HSE06 levels in VASP, 4 runs (101 to 102 atoms): 239 to 357 s each on 16 vCPUs (AMD EPYC).", "r²SCAN optical spectrum in VASP, 4 runs (101 to 102 atoms): 997 to 1,243 s each on 16 vCPUs (AMD EPYC)."]}